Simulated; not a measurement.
{"formula": "KAgInBr6", "space_group": "P312", "property": "relaxed structure and formation energy", "method": {"name": "r²SCAN+rVV10", "program": "dft"}, "notes": ["A learned potential took the relaxation's first steps, and DFT finished it. No distortion of lower symmetry was looked for, except any that an order of spins or orbitals brings, so the crystal may be unstable against one.", "The hull is built from a list of measured and predicted phases of these elements, in the same method. Most of those were relaxed by a learned potential and then loosely by DFT, which in a few left the potential's cell as it was.", "In our tests the cohesive energies of 22 transition metals missed by 0.4 eV per atom on average, and a compound carries its elements' errors in proportion.", "The states at the Fermi level are averaged over about 0.1 eV.", "The formation energy is relative to bcc K, fcc Ag, fcc In and solid Br₂.", "Our list of phases has no other structure of this formula, so none was compared.", "Without a U, r²SCAN+rVV10 can turn an insulating oxide or halide with moments into a metal.", "r²SCAN+rVV10 can give a metal moments that are too large, or that the real one lacks, and can choose the wrong order."], "caution": "Some of these results are doubtful; see the notes after them.", "structure": {"cell": {"a": 6.998, "c": 6.903}, "sites": [["K", "1a", 0, 0, 0], ["Ag", "1d", "1/3", "2/3", 0.5], ["In", "1f", "2/3", "1/3", 0.5], ["Br", "6l", 0.3772, 0.0059, 0.2713]], "relaxed_in": "r²SCAN+rVV10", "before_relaxation": {"source": "a calculated one from the Alexandria database", "space_group": "P312", "cell": {"a": 7.142, "c": 7.226}, "sites": [["K", "1a", 0, 0, 0], ["Ag", "1d", "1/3", "2/3", 0.5], ["In", "1f", "2/3", "1/3", 0.5], ["Br", "6l", 0.3801, 0.007, 0.2793]]}}, "values": {"formation_energy_eV_per_atom": -0.947, "energy_above_hull_meV_per_atom": 63, "cohesive_energy_eV_per_atom": 2.68, "band_gap_eV": 0.0, "states_at_fermi_level_per_eV_per_atom": 0.74, "unenhanced_sommerfeld_coefficient_mJ_per_K2_per_mol_of_atoms": 1.73, "density_g_per_cm3": 4.2, "volume_Å3_per_atom": 32.53, "magnetic_order": "ferromagnetic", "kind_of_order_is_decided_in_this_method": false, "net_moment_μB_per_formula_unit": 1.0, "dimensions_of_bonding": 3, "is_polar": false, "nearest_neighbours_Å": {"In–Br": 2.68, "Ag–Br": 2.74, "K–Br": 3.22}, "neighbours": {"K": "6 Br at 3.22 Å [KBr₆ octahedron]", "Ag": "6 Br at 2.74 Å [AgBr₆ octahedron, angles 83 to 98°]", "In": "6 Br at 2.68 Å [InBr₆ octahedron, angles 85 to 98°]", "Br": "1 In at 2.68 Å, 1 Ag at 2.74 Å (In–Br–Ag 96°) and 1 K at 3.22 Å"}, "lowest_mixture_of_other_formulas": [{"formula": "KAgBr3", "space_group": "Pnma", "share_of_atoms": 0.556, "formation_energy_eV_per_atom": -1.013, "structure_is_from": "Alexandria"}, {"formula": "InBr3", "space_group": "C2/m", "share_of_atoms": 0.444, "formation_energy_eV_per_atom": -1.007, "structure_is_from": "the Materials Project"}], "energy_above_that_mixture_meV_per_atom": 63}, "notes_on_the_results": {"notes": ["Through its 6 Br, Ag shares edges with 3 In. Through its 6 Br, In shares edges with 3 Ag. That count leaves out K.", "The magnetic order is undecided, since the lowest states are too close to rank with confidence.", "The Ag ions lie on a symmetry axis and, by a rough count from the net moment, may have their d level partly filled. Uniform strains that split it led to no clearly lower state, but no run started from a Jahn–Teller distortion that alternates from ion to ion. So r²SCAN+rVV10 could have missed a gap that needs such a distortion, or an order of the orbitals or charges."], "on_the_method": {"known_error": "On compounds with a large volume per atom in our tests, it missed measured formation enthalpies by 0.06 eV per atom and volumes by 1.7% on average. Its competing phases and elements may have used any of our builds. Put on one zero, their energies agreed within 0.13 meV per atom in nine of ten, but about one magnetic run in fifty ended in another state."}}, "run_times": {"relaxation_and_ground_state": ["The learned potential PET-MAD, first guess at the structure, which DFT may not use (9 atoms): 11 s on 4 vCPUs (Intel Xeon).", "r²SCAN+rVV10 single point, 5 runs (9 atoms): from 12 s (5×5×5 k-mesh, light settings) to 45 s (150 k-points, spin-polarised, light settings) on 4 vCPUs (Intel Xeon), summing to 2.0 min.", "r²SCAN+rVV10 single point, 11 runs (spin-polarised): from 8 s (18 atoms, 75 k-points, light settings) to 50 s (36 atoms, 48 k-points, light settings) on 16 vCPUs, summing to 4.1 min.", "r²SCAN+rVV10 relaxation (9 atoms, 150 k-points, spin-polarised, 6 steps): 26 s on 16 vCPUs (Intel Xeon).", "r²SCAN+rVV10 single point with band energies, 2 runs (9 atoms, 392 k-points, spin-polarised): 42 s (bands at 116 k-points) and 65 s (bands at 21 k-points) on 16 vCPUs (Intel Xeon).", "Together these used 1.8 vCPU-hours."]}}